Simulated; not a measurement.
{"formula": "FeSe2", "space_group": "Pnnm", "property": "relaxed structure and ground state", "method": {"name": "PBE0", "program": "dft", "in_general": "The crystal is relaxed with density functional theory in a plane-wave PAW code, using PBE0, a hybrid functional with a quarter of exact exchange, with spin. DFT starts from a learned potential's guess (PET-MAD or PET-OMat) where that lies near the starting structure, and from the starting structure too where the guess goes far. A few collinear magnetic orders are tried wherever a moment survives, and the relaxation keeps the starting symmetry unless such an order lowers it. All this is at 0 K, for perfectly ordered crystals, without zero-point energy, spin–orbit coupling, a Hubbard U or long-range dispersion forces. Here r²SCAN relaxes each crystal first and searches its magnetic orders. PBE0 then relaxes it again on a coarser k-mesh, and its energy is corrected to the usual mesh by the change that r²SCAN shows between the two. In HSE06, where we tested it, that leaves an error of about 2 meV per atom in an insulator, and up to 20 in a metal. Where both functionals give a crystal no moments and a gap of over 0.15 eV, and r²SCAN shows that the coarser mesh displaces its structure, that is corrected in the same way.", "caveats": ["If this gap lies between the filled and the empty d levels of Fe, a hybrid may overstate it, since in pyrite HSE06 sets such levels over 1 eV farther apart than GW does (Zhang and Jiang, 2021, Front. Chem. 9, 747972)."]}, "structure": {"cell": {"a": 4.755, "b": 5.781, "c": 3.612}, "sites": [["Fe", "2a", 0, 0, 0], ["Se", "4g", 0.2041, 0.3758, 0]], "relaxed_in": "PBE0", "starting_structure": "a measured one from the Crystallography Open Database", "before_relaxation": {"space_group": "Pnnm", "cell": {"a": 4.788, "b": 5.778, "c": 3.582}, "sites": [["Fe", "2a", 0, 0, 0], ["Se", "4g", 0.2148, 0.3692, 0]]}}, "values": {"volume_Å3_per_atom": 16.55, "density_g_per_cm3": 7.15, "formation_energy_eV_per_atom": -0.256, "band_gap_eV": 2.65, "least_direct_gap_eV": 3.21, "magnetic_order": "none"}, "measured": ["Measured at 198 K: a = 4.788 Å, b = 5.778 Å and c = 3.582 Å (Lavina et al., Crystals, 2018; COD 9017436). The relaxed volume is 0.2% larger. In the measured cell, the relaxed fractional coordinates put every atom within 0.07 Å of its measured place."], "notes_on_the_results": {"notes": ["Relaxed FeSe₂: space group Pnnm, 6 atoms in the primitive cell, 16.55 Å³ per atom, 7.15 g/cm³", "Neighbours: Fe has 6 Se (2 at 2.38 and 4 at 2.40 Å) [FeSe₆ octahedron, angles 82 to 98°]. Se has 3 Fe (1 at 2.38 and 2 at 2.40 Å) and 1 Se at 2.41 Å. The shortest Fe–Fe distance is 3.61 Å.", "Formation energy: −0.256 eV per atom, from ferromagnetic bcc Fe (space group Im-3m) and trigonal Se (space group P3_121).", "Magnetism: no moments. No lower state with moments came from a search in r²SCAN, or from a start with high spins in PBE0.", "r²SCAN had relaxed the crystal to 16.45 Å³ per atom.", "Band gap (PBE0): 2.65 eV, indirect, from a point near k = (0.39, 0, 0) to a point near k = (0, 0.33, 0). The least direct gap is 3.21 eV, at a point near k = (0.39, 0, 0). If this gap lies between the filled and the empty d levels of Fe, a hybrid may overstate it, since in pyrite HSE06 sets such levels over 1 eV farther apart than GW does (Zhang and Jiang, 2021, Front. Chem. 9, 747972). On this structure r²SCAN's gap is 0.86 eV, from a point near k = (0.39, 0, 0) to the zone-boundary point k = (0, 0.5, 0.5), and its least direct gap is 1.39 eV. Here k is in the reciprocal axes of the conventional cell."]}, "run_times": {"this_calculation": ["r²SCAN single point, 13 runs: from 3 s (6 atoms, 120 k-points, light settings) to 18 s (12 atoms, 144 k-points, spin-polarised, light settings) on 4 vCPUs (AMD EPYC), summing to 1.9 min.", "r²SCAN single point, 3 runs (spin-polarised): from 5 s (12 atoms, 150 k-points, light settings) to 9 s (6 atoms, 756 k-points) on 16 vCPUs (AMD EPYC), summing to 21 s.", "r²SCAN relaxation (6 atoms, 200 k-points, 6 steps): 7 s on 4 vCPUs (AMD EPYC).", "r²SCAN relaxation (6 atoms, 320 k-points, spin-polarised, 7 steps): 21 s on 16 vCPUs (AMD EPYC).", "PBE0 single point, 3 runs (6 atoms): from 13 s (72 k-points) to 17 s (192 k-points) on 16 vCPUs, summing to 46 s.", "PBE0 single point, 2 runs (6 atoms, 72 k-points): 20 s and 65 s (spin-polarised) on 16 vCPUs (AMD EPYC).", "PBEsol+U single point, 6 runs (6 atoms, 36 k-points, spin-polarised): 3 to 6 s each on 4 vCPUs (AMD EPYC), summing to 26 s.", "PBEsol+U search for the lowest filling of the orbitals (6 atoms, 36 k-points, spin-polarised, light settings): 40 s on 4 vCPUs (AMD EPYC).", "PBE0 relaxation (6 atoms, 72 k-points, 6 steps): 31 s on 16 vCPUs (Intel Xeon).", "r²SCAN single point with band energies, 3 runs (6 atoms, 240 k-points): from 9 s (bands at 48 k-points) to 10 s (bands at 15 k-points) on 4 vCPUs, summing to 29 s.", "PBE0 single point with band energies (6 atoms, 192 k-points, bands at 8 k-points): 35 s on 16 vCPUs (Intel Xeon).", "Together these used 78 vCPU-minutes."]}}